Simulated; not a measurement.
{"formula": "K2Y4Sn2S11", "space_group": "P4/ncc", "property": "effective masses", "method": {"name": "r²SCAN+rVV10 without spin–orbit coupling or phonons, as the bare bands' conductivity masses, averaged over each edge's carriers at 300 K", "program": "The DFT code and BoltzTraP2 26.3.1", "known_error": "In our tests against HSE06 with spin–orbit coupling, r²SCAN's mean masses were 8% off for the electrons of 12 semiconductors and 13% off for the holes of nine, which were mostly too light."}, "notes": ["A carrier's mass is the harmonic mean over directions.", "The distance to the next band is the least at one k-point, among the states within 0.1 eV of the edge.", "Values are capped at 50 mₑ. A heavier mass is only rough, and the interpolation's noise can make it far too light.", "The remaining notes are on the crystal's structure and ground state.", "The gap in r²SCAN+rVV10 is typically 20 to 30% too narrow, by our tests."], "values": {"electron_mass_mₑ": 0.5, "electron_masses_by_direction_mₑ": {"in the ab plane": 0.33, "along c": "over 50"}, "electron_density_of_states_mass_mₑ": 0.99, "effective_density_of_conduction_states_at_300_K_per_cm3": 2.5e+19, "conduction_bottom_at": "Γ", "distance_to_the_next_conduction_band_eV": 0.0, "hole_mass_mₑ": 1.9, "hole_masses_by_direction_mₑ": {"in the ab plane": 3.1, "along c": 1.1}, "hole_density_of_states_mass_mₑ": 2.0, "effective_density_of_valence_states_at_300_K_per_cm3": 7.3e+19, "valence_top_at": "Γ", "distance_to_the_next_valence_band_eV": 0.0}, "structure": {"origin_choice": 2, "cell": {"a": 8.599, "c": 28.007}, "sites": [["K", "4c", 0.25, 0.25, 0.1261], ["K", "4c", 0.25, 0.25, 0.3038], ["Y", "16g", 0.0514, 0.644, 0.0549], ["Sn", "8e", 0.75, 0.25, 0.1907], ["S", "4c", 0.25, 0.25, 0.4413], ["S", "8f", 0.1015, 0.8985, 0.25], ["S", "16g", 0.0573, 0.6461, 0.9547], ["S", "16g", 0.0727, 0.5878, 0.1487]], "relaxed_in": "r²SCAN+rVV10", "starting_structure": "a calculated one from the Materials Project"}, "ground_state": {"method": "r²SCAN+rVV10", "program": "dft", "energy_above_hull_meV_per_atom": 21, "magnetic_order": "none"}, "notes_on_the_results": {"notes": ["Electrons, whose edge lies at Γ: 0.33 mₑ in the ab plane and 2700 along c, with a harmonic mean of 0.50. Their density-of-states mass, with all bands and valleys, is 0.99 mₑ. Two bands meet at the edge, to within 5 meV."]}, "run_times": {"this_property": ["r²SCAN+rVV10 single point with band energies, 7 runs (76 atoms, 9 k-points): from 32 s (bands at 1 k-point) to 15 min (bands at 320 k-points) on 16 vCPUs (Intel Xeon), summing to 43 min.", "BoltzTraP2, band interpolation and Boltzmann transport (76 atoms, 22 bands, 233 irreducible k-points): 4 s on 4 vCPUs (Intel Xeon).", "Together these used 11 vCPU-hours."]}}